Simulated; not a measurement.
{"formula": "Y8SbTe4Se3", "space_group": "R-3m", "property": "Bader charges", "method": {"name": "r²SCAN+rVV10, with Bader's analysis of the density", "program": "our DFT code", "known_error": "In our tests on over 100 crystals, our DFT code's and VASP's mean charges of an element differed by 0.01 e in the median, and by about 0.3 e at most, in perchlorates, where our DFT code's match a calculation with all the electrons."}, "notes": ["Sites are numbered by element in the order of the structure's list, and are given only where an element's atoms differ by 0.05 e or more.", "A Bader charge is not an oxidation state: in a salt it's usually smaller, and in an alloy it also counts how the atoms share the space.", "Our own script averages the atoms' charges, and gives any maximum of the density on a bond between two like atoms of a non-metal or metalloid to those atoms.", "Electrons between the atoms, as in an electride, count as an atom's unless the density has a maximum there.", "The values leave out spin–orbit coupling."], "structure": {"cell": {"a": 8.442, "c": 21.067}, "sites": [["Y", "6c", 0, 0, 0.2618], ["Y", "18h", 0.161, 0.839, 0.5928], ["Sb", "3a", 0, 0, 0], ["Te", "3b", 0, 0, 0.5], ["Te", "9d", 0.5, 0, 0.5], ["Se", "9e", 0.5, 0, 0]], "relaxed_in": "r²SCAN+rVV10", "starting_structure": "a calculated one from the Alexandria database"}, "values": {"mean_charges_e": {"Y": 1.65, "Sb": -1.96, "Te": -1.49, "Se": -1.78}, "charges_of_unlike_sites_e": {"Te1": -1.55, "Te2": -1.46}, "mean_basin_volumes_Å3": {"Y": 16.9, "Sb": 39.6, "Te": 40.6, "Se": 32.3}}, "ground_state": {"method": "r²SCAN+rVV10", "program": "our DFT code", "energy_above_hull_meV_per_atom": 40, "magnetic_order": "none"}, "run_times": {"this_property": ["Our DFT code, r²SCAN+rVV10 single point with Bader charges (16 atoms, 8×8×8 k-mesh): 42 s on 16 vCPUs (Intel Xeon)."]}}